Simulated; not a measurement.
{"formula": "Ba2YbTaO6", "space_group": "Fm-3m", "property": "the electronic and static permittivities, Born charges and optical vibrations at Γ", "method": {"name": "a repeat of the dielectric response, starting from the crystal as relaxed in r²SCAN", "program": "VASP 6.6.1", "run_in": "PBEsol+U", "the_first_calculation_was_run_in": "PBEsol+U", "as_run": ["VASP calculated the response to a field by perturbation theory, and the vibrations at Γ from displacements in PBEsol+U, for the crystal as our DFT code relaxed it, in its magnetic order and averaged over that order's domains."], "by_quantity": ["birefringence: PBEsol+U, of the electrons alone, at long wavelengths, on the crystal relaxed again in that; in size", "electronic permittivity: PBEsol+U, on the crystal relaxed again in that", "refractive index: PBEsol+U, of the electrons alone, at long wavelengths, on the crystal relaxed again in that"], "the_first_calculation_in_general": "Perturbation theory gives the electronic permittivity and Born charges, without dispersion corrections. Where it can't take the ground state's functional, the crystal is relaxed in another. Harmonic vibrations give the ions' part. Against measurements, r²SCAN's electronic permittivity was typically 5% off (HSE06's 2%), at worst 31% high or 66% low, and the top frequency 3%. Across 120 crystals, r²SCAN's static permittivity was typically 4% off below 20, and 21% above. Our DFT code gives the electrons' response and force constants. A repeat uses VASP. Our own scripts take slopes where VASP gives only forces or Berry phases, impose symmetry and sum rules, find the modes, and apply Gonze and Lee's formulas.", "caveats": ["VASP's response to a field is on a fixed k-mesh, and unlike our DFT code's has no test of its own error."]}, "notes": ["VASP calculated the response to a field by perturbation theory, and the vibrations at Γ from displacements in PBEsol+U, for the crystal as our DFT code relaxed it, in its magnetic order and averaged over that order's domains.", "VASP's response to a field is on a fixed k-mesh, and unlike our DFT code's has no test of its own error."], "caution": "Some of these results are doubtful; see the notes after them.", "values": {"electronic_permittivity": 4.76, "static_permittivity": null, "refractive_index": 2.182, "birefringence": 0, "lowest_optical_vibration_at_Γ_in_cm⁻¹": -75, "highest_vibration_at_Γ_without_the_longitudinal_shift_in_cm⁻¹": 823, "highest_vibration_at_Γ_with_the_longitudinal_shift_in_cm⁻¹": 823}, "structure": {"cell": {"a": 8.399}, "sites": [["Ba", "8c", 0.25, 0.25, 0.25], ["Yb", "4a", 0, 0, 0], ["Ta", "4b", 0.5, 0.5, 0.5], ["O", "24e", 0.2626, 0, 0]], "relaxed_in": "r²SCAN", "starting_structure": "a measured one from the Crystallography Open Database"}, "notes_on_the_results": {"notes": ["Electronic permittivity ε∞, with the ions held: 4.76. Well below the gap and above the vibrations, the mean gives a refractive index of 2.182.", "Born charges in e, as means over directions: Ba +2.78, Yb +4.64, Ta +6.73, O −2.82 (principal values −4.55, −1.96 and −1.96).", "The static permittivity is too unsure to count as a result. A vibration at Γ is imaginary, at 75i cm⁻¹, so in PBEsol+U the crystal would distort, unless zero-point motion or heat holds it. The ions' response holds only at a minimum. Moving the atoms along the vibration at 75i cm⁻¹ would lower the space group to I4/m, R-3 or C2/m, or further, depending on how its components are combined. As calculated, the static permittivity would be 48.7.", "Optical vibrations at Γ, without the longitudinal shift, in cm⁻¹: 75i (×3), 88* (×3), 94 (×3), 169* (×3), 180 (×3), 238* (×3), 368 (×3), 543* (×3), 587 (×2), 823. Those marked * are infrared-active. The lowest one's kinetic energy is 100% O, and the highest one's 100% O. With the field that a long polar wave brings, the polar vibrations reach 694 cm⁻¹ at most, so the highest frequency is still the 823 of one that isn't polar.", "VASP gives no static permittivity. The ions' response is given only at a minimum."], "on_the_method": {"caveats": ["The static permittivity is too unsure to count as a result. A vibration at Γ is imaginary, at 75i cm⁻¹, so in PBEsol+U the crystal would distort, unless zero-point motion or heat holds it."]}}, "run_times": {"this_calculation": ["VASP, PBEsol+U DFPT permittivity and Born charges with their ground state (10 atoms, 7×7×7 k-mesh, spin-polarised): 33 min on 16 vCPUs (AMD EPYC).", "VASP, PBEsol+U forces in one displaced cell for Γ phonons, 8 runs (10 atoms, 5×5×5 k-mesh, spin-polarised): 2.9 to 5.4 min each on 16 vCPUs, summing to 31 min.", "Together these used 17 vCPU-hours."]}}